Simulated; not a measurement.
{"property": "capture of carriers at a defect's level", "host": "4H-SiC", "formula": "SiC", "space_group": "P6_3mc", "defect": "B on a site of C next to a vacancy of C", "symbol": "B_C–v_C", "level": "(0/-1)", "lies_on": "the quasi-cubic site of C and the quasi-cubic site of C", "series": ["Capture at the levels of B_C–v_C in 4H-SiC", "Capture at the (0/-1) level of B_C in 4H-SiC, alone and with a neighbouring defect", "Capture at the (0/-1) level of v_C in 4H-SiC, alone and with a neighbouring defect"], "method": "Every value is calculated by DFT, and not measured, in our plane-wave PAW DFT code. Each is under its method's name: the screened hybrid HSE06; DD-r²SCAN, which is r²SCAN with a share of 1/ε∞ = 0.151 of unscreened exact exchange; the middle-range hybrid HISS; or plain r²SCAN, whose gap is too narrow. The cell has 160 sites, on r²SCAN's lattice, with a shifted 2×2×2 k-mesh and smooth cutoffs centred on 390 eV (HSE06, DD-r²SCAN, HISS and r²SCAN). Each charge's start came from a search of many sites, shapes and spins in r²SCAN and HSE06, on an earlier build. HSE06 relaxed those starts. To find two states that a downhill path joins, one charge's structure is then given the other charge and relaxed. Each method relaxed both states at those spins, and followed each along the line through the minima, with closed shells kept unpolarised. Lower electronic states were searched for at both minima's structures, and not at the other points. The points take a looser SCF tolerance than the default, which moved a test's energy by under 0.2 meV. Where the carrier leaves its orbital on the defect, the difference of the two curves is extended as a straight line. Levels have Kumagai and Oba's correction (Phys. Rev. B 89, 195205), and count from that method's own band edges. The ions beyond the cell are added, as a second vibration that a point charge displaces, to the relaxation energies, Huang–Rhys factors, light, barriers and cross-sections. Cross-sections follow Alkauskas, Yan and Van de Walle (Phys. Rev. B 90, 075202), on each method's anharmonic curves. All take HSE06's electron–phonon coupling with the bands within 26 meV of the edge, uncorrected for the cell's charge, and a point charge's Sommerfeld factor at HSE06's harmonic mean mass. That analysis is by our own code. There is no spin–orbit coupling, dispersion term, vibrational entropy or narrowing of the gap by vibrations.", "lab_check": {"result": "This kind missed most of the marks that were set before it was compared with measurements. Only its levels passed. The figures are HSE06's, mostly for Si, Ge and GaN, and no gate oxide or silicon nitride was checked.", "levels": "Passed in HSE06 and DD-r²SCAN, and missed in the other two. 55 of 57 were found, and missed by 0.13 eV on average (10% of the gap), and by up to 0.67. DD-r²SCAN's missed by 0.13, HISS's by 0.18 and r²SCAN's by 0.28. Differences within a host missed by 0.14 eV, which is 90% of their mean size, though those over 0.2 eV had the right sign in 93% of pairs. The only three in oxides (Ga₂O₃ and ZnO) were all about 0.4 eV too shallow (34 to 71% of their depth). HSE06's gaps of GaN and AlN are 8% too narrow, and the other hybrids' 5 to 16% too wide. Oxides' gaps may be further off.", "relaxation_energies": "Missed. 20 were too large by 0.17 eV on average (53% of the measured mean), as an offset and not a factor, and the other hybrids' were larger still. In GaN about 0.07 eV of that comes from how the measured ones are defined. Changes within a host were good to 28%, and those over 0.1 eV had the right sign in 96% of pairs. Ten phonon energies were 37% too low, largely as they leave out the ions beyond the cell.", "light": "Missed. All 16 energies were too low, by 0.45 eV on average (17%; DD-r²SCAN's missed by 12% and HISS's by 11%) and by up to 1.3 in ZnO, though changes over 0.2 eV within a host all had the right sign. Ten widths in GaN were within 11% on average, but their order was unreliable.", "cross_sections": "Missed badly. 30 of 44 got a value. The 16 that release under three times their relaxation energy were off by a median factor of 10, and by up to 10⁵. The other 14 were off by a median factor of about 6,000, and by up to 10¹⁰ or more, nearly all too low, as were all 7 at attractive centres.", "barriers": "Missed. The cross-sections' own had a value for only 11, which missed by 0.02 eV on average, or as much as their size. Of the 16 classical barriers on the curves, 8 were under 0.1 eV, and the rest were 0.12 to 2.3 eV. So a high barrier or a small cross-section here doesn't show that the real capture is slow."}, "known_error": "A random sample, of 69 levels of 25 defects, was repeated in HSE06 in a cell about twice as large, at one k-point. In gaps over 2 eV the levels moved by 0.3% of the gap on average, the relaxation energies by 1.5% of their mean and the barriers by 5% of theirs. In narrower gaps those were 1.3%, 7% and 27%, the last mostly in a few cases. Cross-sections typically moved under twofold, but at worst by over 10⁵ (in Ge). By the later, fuller set of those repeats, about one in nine distances between the minima, and one in seven Huang–Rhys factors, moved by 10% or more. Searching 26 crossings in all coordinates changed their barriers by about 20% of their mean, and lowered 5 by over 0.1 eV. In a small cell, VASP's HSE06 repeated 172 sums of the two relaxation energies to 0.3% of their mean in the wider gaps, and to 0.5% in the narrower. In one more it ended in another electronic state, and was 55% higher. A barrier that rests on an extended curve is rough. Searching 61 defects again, with three times the random moves, found a lower state at 7 of their 183 stable charges (4%).", "definitions": "Q is the mass-weighted distance along the straight line from the higher charge's minimum (x = 0) to the lower's (x = 1). A charge's relaxation energy is its energy at the other's structure above its own minimum. Its phonon energy is from the cell's curvature along Q about that minimum, and its Huang–Rhys factor counts the phonons in its relaxation. A barrier on the curves is the least classical energy at which the two states meet, with the carrier at its band's edge. Tunnelling or a crossing off the line can make a real activation energy far lower, and a repulsive centre's field adds to it. Marcus's is (released − λ)²/4λ, for the mean relaxation energy λ, where the two are within twofold. A capture is inverted if it releases more than the final charge's relaxation energy. Light's energies are vertical ones, between the level and that band's edge. They're given where they lie in the gap and both charges keep the carrier on the defect, and don't show that it glows. A width is at half height, for a Gaussian. It takes one vibration along the line for all those in the cell, and so is narrower than they would give wherever soft and stiff ones both take part. A cross-section is for direct capture by many phonons alone, into one final structure, and is the coefficient over √(3kT/m), with the density-of-states mass. It leaves out capture through excited or hydrogen-like states, other vibrations, Auger capture and light, so a real one can be far larger. The carrier is taken to be in its band, though many oxides trap holes by themselves. A host's atom between the sites, with an empty site beside it, has sometimes just swung aside by about 1 Å, with its bonds whole. A small v is a vacancy.", "notes_with_values_in_HSE06_unless_they_name_another_method": ["Some of these results are doubtful; see the notes after them."], "band_gap_eV": {"HSE06": 3.14, "DD-r²SCAN": 3.5, "HISS": 3.68, "r²SCAN": 2.61}, "level_above_valence_band_eV": {"HSE06": 1.98, "DD-r²SCAN": 2.22, "HISS": 2.34, "r²SCAN": 1.69}, "distance_between_the_minima_u½Å": {"HSE06": 1.87, "DD-r²SCAN": 1.9, "HISS": 1.95, "r²SCAN": 1.85}, "longest_move_of_an_atom_Å": {"HSE06": 0.16, "DD-r²SCAN": 0.17, "HISS": 0.17, "r²SCAN": 0.16}, "part_of_each_relaxation_energy_from_ions_beyond_the_cell_eV": 0.09, "states": [{"charge": 0, "net_spin_μB": 1, "structure_in_HSE06": "One B lies on a 4-fold site of C, with 4 Si at 1.92 to 1.96 Å. A 4-fold site of C is empty, 2.97 Å from the B.", "relaxation_energy_eV": {"HSE06": 0.68, "DD-r²SCAN": 0.72, "HISS": 0.78, "r²SCAN": 0.65}, "phonon_energy_meV": {"HSE06": 37, "DD-r²SCAN": 38, "HISS": 39, "r²SCAN": 37}, "Huang_Rhys_factor": {"HSE06": 17.0, "DD-r²SCAN": 17.0, "HISS": 19.0, "r²SCAN": 16.0}}, {"charge": -1, "net_spin_μB": 0, "structure_in_HSE06": "One B lies on a 4-fold site of C, with 4 Si at 1.93 to 1.99 Å. A 4-fold site of C is empty, 2.89 Å from the B.", "relaxation_energy_eV": {"HSE06": 0.69, "DD-r²SCAN": 0.71, "HISS": 0.77, "r²SCAN": 0.65}, "phonon_energy_meV": {"HSE06": 41, "DD-r²SCAN": 41, "HISS": 42, "r²SCAN": 40}, "Huang_Rhys_factor": {"HSE06": 15.0, "DD-r²SCAN": 16.0, "HISS": 17.0, "r²SCAN": 15.0}}], "electron_capture": {"reaction": "B_C–v_C(0) + e⁻ → B_C–v_C(-1)", "centre": "neutral", "energy_released_eV": {"HSE06": 1.16, "DD-r²SCAN": 1.28, "HISS": 1.34, "r²SCAN": 0.91}, "barrier_on_the_curves_eV": {"r²SCAN": 0.03}, "Marcus's_barrier_eV": {"HSE06": 0.08, "DD-r²SCAN": 0.11, "HISS": 0.1, "r²SCAN": 0.03}, "emitted_light_eV": {"HSE06": 0.47, "DD-r²SCAN": 0.57, "HISS": 0.58, "r²SCAN": 0.26}, "its_width_at_0_K_eV": {"DD-r²SCAN": 0.41, "HISS": 0.43}, "absorbed_light_that_frees_the_carrier_eV": {"HSE06": 1.84, "DD-r²SCAN": 2.01, "HISS": 2.13, "r²SCAN": 1.56}, "direct_multiphonon_cross_section_at_300_K_cm²": {"HSE06": 2.7e-17, "DD-r²SCAN": 1e-17, "HISS": 1.3e-17, "r²SCAN": 1.1e-16}, "its_range_among_the_hybrids_in_decades": 0.4, "in_HSE06": {"coupling_eV_per_u½Å": 0.0062, "coupling_taken_at": "B_C–v_C(-1)", "Sommerfeld_factor_at_300_K": 1.0, "coefficient_at_300_K_cm³_per_s": 5.3e-10, "cross_section_cm²": {"150 K": 2.3e-17, "450 K": 3.3e-17}, "its_activation_energy_near_300_K_eV": 0.01}}, "hole_capture": {"reaction": "B_C–v_C(-1) + h⁺ → B_C–v_C(0)", "centre": "attractive", "energy_released_eV": {"HSE06": 1.98, "DD-r²SCAN": 2.22, "HISS": 2.34, "r²SCAN": 1.69}, "barrier_rests_on_an_extended_curve_in": "HSE06, DD-r²SCAN, HISS and r²SCAN", "Marcus's_barrier_eV": {"HSE06": 0.61, "DD-r²SCAN": 0.79, "HISS": 0.78, "r²SCAN": 0.42}, "emitted_light_eV": {"HSE06": 1.3, "DD-r²SCAN": 1.5, "HISS": 1.55, "r²SCAN": 1.04}, "its_width_at_0_K_eV": {"HSE06": 0.41, "DD-r²SCAN": 0.43, "HISS": 0.45, "r²SCAN": 0.4}, "absorbed_light_that_frees_the_carrier_eV": {"HSE06": 2.67, "DD-r²SCAN": 2.93, "HISS": 3.11, "r²SCAN": 2.35}, "doubts_on_the_cross_section": "An attractive centre often captures much faster through its hydrogen-like states.", "direct_multiphonon_cross_section_at_300_K_cm²": {"HSE06": 2e-19, "DD-r²SCAN": 8e-21, "HISS": 1e-20, "r²SCAN": 8.9e-18}, "its_range_among_the_hybrids_in_decades": 1.4, "in_HSE06": {"coupling_eV_per_u½Å": 0.043, "coupling_taken_at": "B_C–v_C(0)", "Sommerfeld_factor_at_300_K": 13.0, "coefficient_at_300_K_cm³_per_s": 1.8e-12, "cross_section_cm²": {"150 K": 1.3e-19, "450 K": 5.2e-19}, "its_activation_energy_near_300_K_eV": 0.04}}, "agreement_between_methods": {"the_level_lies": {"in the gap's upper half": "HSE06, DD-r²SCAN, HISS and r²SCAN"}, "the_lower_barrier_on_the_curves_is": {"the electron's": "HSE06, DD-r²SCAN, HISS and r²SCAN"}, "the_electron's_capture_is": {"inverted": "HSE06, DD-r²SCAN, HISS and r²SCAN"}, "the_hole's_capture_is": {"inverted": "HSE06, DD-r²SCAN, HISS and r²SCAN"}, "range_of_λ_among_the_hybrids_as_percent_of_its_mean": 13}, "atoms_in_HSE06": {"orbital_that_takes_the_carrier": "By Löwdin's projections at x = 0.5 and one k-point, which can make like atoms differ, it has 16% on Si1 (mostly p), 16% on Si6 (mostly p), 14% on Si2 (mostly p) and 12% on Si5 (mostly p), and 5% on the half of the atoms that is furthest from the defect.", "bonds_and_near_distances_that_change_most_Å_from_0_to_-1": ["Si6–Si2 3.007 → 2.700", "Si1–Si5 2.972 → 2.687", "Si6–Si5 3.226 → 3.124", "Si2–C3 1.922 → 2.013", "C1–Si6 1.906 → 1.989", "Si1–C2 1.917 → 1.989", "Si5–B1 1.925 → 1.991", "Si8–C5 1.891 → 1.868", "Si9–C4 1.870 → 1.847"], "shortest_distances_between_a_vacancy's_neighbours_Å": ["Si–Si 2.97 → 2.69 (3.08 in the perfect crystal)", "Si–Si 3.01 → 2.70 (3.08 in the perfect crystal)", "Si–Si 3.16 → 3.12 (3.08 in the perfect crystal)", "Si–Si 3.19 → 3.10 (3.08 in the perfect crystal)", "Si–Si 3.20 → 3.14 (3.08 in the perfect crystal)", "Si–Si 3.23 → 3.12 (3.08 in the perfect crystal)"], "columns": "atom | place at x = 0, in Å from the defect's middle | move to x = 1, in Å | moments at x = 0 and 1, in μB | Bader charges likewise", "nearest_atoms": ["B1 | 0.74 1.28 0.00 | -0.06 -0.06 0.01 | 0.00 0.00 | -2.70 -2.61", "Si1 | -2.31 -2.09 0.69 | 0.02 0.13 0.03 | 0.15 0.00 | 2.10 1.97", "Si2 | 0.84 -2.19 0.54 | -0.04 0.03 -0.15 | 0.12 0.00 | 2.22 2.05", "Si3 | 2.36 0.47 0.64 | -0.02 -0.02 -0.01 | 0.00 0.00 | 2.71 2.69", "Si4 | 0.79 1.38 -1.92 | 0.00 -0.02 0.01 | 0.00 0.00 | 2.72 2.70", "Si5 | -0.86 0.50 0.71 | -0.10 -0.13 0.01 | 0.12 0.00 | 2.09 1.90", "Si6 | -0.64 -1.33 -1.93 | 0.11 -0.05 0.11 | 0.15 0.00 | 2.25 2.07", "Si7 | 0.76 3.14 0.65 | -0.02 -0.04 0.00 | 0.00 0.00 | 2.66 2.63", "C1 | -2.23 -0.42 -2.45 | 0.04 -0.03 0.04 | 0.00 0.00 | -2.80 -2.75", "C2 | -2.25 -3.88 0.01 | 0.02 0.06 0.01 | 0.00 0.00 | -2.81 -2.78", "C3 | 0.76 -2.15 2.46 | -0.02 0.01 -0.05 | 0.00 0.00 | -2.79 -2.75", "C4 | 2.38 -1.30 -0.02 | 0.04 -0.01 -0.01 | 0.03 0.00 | -2.85 -2.88", "C5 | -2.35 1.39 0.01 | -0.02 0.01 0.01 | 0.03 0.00 | -2.86 -2.87", "Si8 | -2.29 3.17 0.64 | -0.01 -0.01 0.00 | 0.01 0.00 | 2.85 2.86", "Si9 | 3.89 -2.19 0.63 | 0.01 0.00 -0.01 | 0.01 0.00 | 2.86 2.87"]}, "curves_in_HSE06": {"columns": "x | Q in u½Å | the cell's energy in eV above its own minimum, of B_C–v_C(0) | of B_C–v_C(-1). Brackets mark a point that the curve leaves out, as one charge's electrons are changing their state there or before it, and a dash one that wasn't obtained.", "points": ["-2.86 | -5.35 | (3.846) | (5.420)", "-1.03 | -1.94 | (0.508) | (2.051)", "-0.49 | -0.91 | 0.136 | 1.227", "0.00 | 0.00 | 0.000 | 0.601", "0.25 | 0.47 | 0.037 | 0.352", "0.50 | 0.94 | 0.147 | 0.163", "0.75 | 1.40 | 0.332 | 0.042", "1.00 | 1.87 | 0.591 | 0.000", "1.46 | 2.74 | 1.249 | 0.161", "1.88 | 3.52 | (2.009) | 0.629", "2.28 | 4.26 | (2.934) | 1.434", "2.66 | 4.98 | – | 2.644"]}, "host_crystal": {"primitive_cell_Å": ["3.0779 0.0000 0.0000", "-1.5390 2.6655 0.0000", "0.0000 0.0000 10.0772"], "supercell_matrix": [[0, 4, 0], [2, -1, -1], [-5, -2, 0]], "nearest_image_Å": 12.3, "means_over_directions_in_r²SCAN": {"optical_permittivity": 6.64, "static_permittivity": 10.0, "mean_longitudinal_optical_phonon_meV": 121}, "masses_of_one_band_and_valley_in_HSE06": {"electron": {"density_of_states": 0.35, "harmonic_mean": 0.34}, "hole": {"density_of_states": 1.6, "harmonic_mean": 0.68}}}, "notes_on_the_results": {"notes_with_values_in_HSE06_unless_they_name_another_method": ["At the other charge's structure B_C–v_C(-1) has a lower electronic state than the one whose values are given: by 0.06 eV in DD-r²SCAN (net spin 0 μB)."]}, "run_times": ["HSE06 relaxation and search for lower electronic states in our DFT code, 3 runs (159 atoms): 23 to 24 s each on one H100.", "HSE06 in our DFT code: both charges' relaxations, the points of both curves, and the searches for lower electronic states (159 atoms): 163 s on one H100.", "HSE06 relaxation of the perfect supercell, and band edges in the primitive cell, in our DFT code (160 atoms): 12 s on one H200.", "HSE06 electron–phonon couplings with the band edges in our DFT code (159 atoms): 87 s on one H100.", "DD-r²SCAN in our DFT code: both charges' relaxations, the points of both curves, and the searches for lower electronic states (159 atoms): 225 s on one H100.", "DD-r²SCAN relaxation of the perfect supercell, and band edges in the primitive cell, in our DFT code (160 atoms): 15 s on one H100.", "HISS in our DFT code: both charges' relaxations, the points of both curves, and the searches for lower electronic states (159 atoms): 202 s on one H100.", "HISS relaxation of the perfect supercell, and band edges in the primitive cell, in our DFT code (160 atoms): 33 s on one H200.", "r²SCAN in our DFT code: both charges' relaxations, the points of both curves, and the searches for lower electronic states (159 atoms): 858 s on 32 vCPUs (AMD EPYC 9755).", "r²SCAN relaxation of the perfect supercell, and band edges in the primitive cell, in our DFT code (160 atoms): 17 s on 32 vCPUs (AMD EPYC)."]}